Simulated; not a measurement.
{"formula": "TiAu4", "space_group": "I4/m", "property": "dilute substitutional solute", "of": {"solute": "Cu"}, "method": {"name": "r²SCAN supercell, relaxed in a fixed cell and corrected for its strain", "program": "dft", "known_error": "In pure non-magnetic metals, plain r²SCAN missed 22 measured heats of solution by 0.13 eV on average and up to 0.5, 32 changes of volume by 0.6 Å³ and up to 3.8, with transition metals' the worst, and 18 bindings with a vacancy by 0.07 eV and up to 0.2, and all three heats at saturation were 0.3 to 0.7 eV too high; no compound was checked; no magnet was checked in this functional."}, "notes": ["One atom of Cu took the place of one of Ti or Au in an antiferromagnetic supercell of 60 atoms that repeats every 10.0 Å, and the atoms were relaxed in the fixed cell. Each of two unlike sites was calculated.", "The values leave out spin–orbit coupling."], "caution": "Some of these results are doubtful; see the notes after them.", "structure": {"cell": {"a": 6.51, "c": 4.008}, "sites": [["Ti", "2a", 0, 0, 0], ["Au", "8h", 0.206, 0.3947, 0]], "relaxed_in": "r²SCAN", "starting_structure": "a calculated one from the Materials Project"}, "values": {"heat_of_solution_from_its_element_eV": null, "heat_of_solution_at_saturation_eV": null, "change_of_volume_Å3_per_solute_atom": null}, "ground_state": {"method": "r²SCAN", "program": "dft", "energy_above_hull_meV_per_atom": 0, "magnetic_order": "antiferromagnetic"}, "notes_on_the_results": {"notes": ["With the Cu on Ti, a check fails. It changes the moments of atoms over 5.0 Å away by up to 0.4 μB, so the supercell has left the crystal's magnetic state. So the numbers below are only as calculated, and none counts as a value.", "Its heat of solution on Ti is −0.23 eV, counted from fcc Cu (space group Fm-3m), so dissolving it gives off heat. That is for the growth of the host that favours the solute most, with a chemical potential, counted from the element at 0 K, of −1.53 eV for Ti, in equilibrium with elemental Au. The heat would be 0.17 eV on Au, in the growth that favours each. So those differences needn't be site preferences. The Cu prefers the site of Ti to that of Au by 0.43 eV where the host is grown poorest in Ti, and the site of Ti to that of Au by 0.28 eV where it is poorest in Au. At saturation the heat on Ti is −0.09 eV, with chemical potentials, counted from the elements at 0 K, of −0.14 eV for Cu and −1.53 eV for Ti, in equilibrium with elemental Au and solid CuAu₂ from Alexandria. That heat depends on how stable solid CuAu₂ really is, for which only a predicted structure was used. With little or no cost even then, it may dissolve far beyond the dilute limit, or form a compound that isn't listed.", "With the Cu on Ti, relaxing moves the nearest atoms: 12 Au by 0.01 Å inwards on average. The Cu stays on the site, and as nearest neighbours has 12 Au at 2.83 to 2.91 Å. By the cell's stress and the host's bulk modulus, each atom of Cu would shrink the crystal by 5.5 Å³, or 32% of a mean atom's volume. The Cu itself has next to no moment. The cell has a net moment of 0.17 μB.", "On Au the Cu would change the volume by −5.0 Å³, and has 9 Au at 2.73 to 2.94 Å and 3 Ti at 2.89 Å.", "No site between the atoms was calculated. Each cell was relaxed again after the Cu had been pushed 0.3 Å off its place, so that no symmetry could hold it. That gained no more than 0.02 eV. A lower form may still have been missed. Zero-point motion and the entropy of vibrations are left out.", "The remaining notes are on the crystal's structure and ground state.", "Learned potentials relaxed some other structures of this formula and put them higher, and DFT didn't calculate them, so one may still be lower.", "Only some starts reach its moments, and DFT often gives such a metal moments that the real one lacks, so this one's may not be real."]}, "run_times": {"this_property": ["Choice of a supercell: 2 s on 16 vCPUs (AMD EPYC).", "r²SCAN single point (10 atoms, 864 k-points, spin-polarised): 40 s on 16 vCPUs (AMD EPYC).", "r²SCAN single point, 8 runs (spin-polarised): from 38 s (10 atoms, 864 k-points) to 24 min (60 atoms, 144 k-points) on 16 vCPUs, summing to 50 min.", "r²SCAN relaxation in a fixed cell, 7 runs (60 atoms, 16 k-points, spin-polarised): from 2.1 min (4 steps) to 8.2 min (5 steps) on 16 vCPUs (Intel Xeon), summing to 29 min.", "Together these used 21 vCPU-hours.", "Its runs, timed or not, include those on the perfect crystal, but not any shared ones behind its elements' energies and its competing phases."]}}